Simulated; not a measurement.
{"formula": "K2Y2TiS6", "space_group": "C2/m", "property": "effective masses", "method": {"name": "r²SCAN+rVV10 without spin–orbit coupling or phonons, as the bare bands' conductivity masses, averaged over each edge's carriers at 300 K", "program": "The DFT code and BoltzTraP2 26.3.1", "known_error": "In our tests against HSE06 with spin–orbit coupling, r²SCAN's mean masses were 8% off for the electrons of 12 semiconductors and 13% off for the holes of nine, which were mostly too light."}, "notes": ["A carrier's mass is the harmonic mean over directions.", "The distance to the next band is the least at one k-point, among the states within 0.1 eV of the edge.", "Coordinates of k are in the reciprocal axes of the conventional cell.", "The remaining notes are on the crystal's structure and ground state.", "The gap in r²SCAN+rVV10 is typically 20 to 30% too narrow, by our tests."], "values": {"electron_mass_mₑ": 2.2, "electron_masses_by_direction_mₑ": {"along b": 1.5, "at 6° from a": 1.9, "at 6° from the normal to the ab plane": 6.4}, "electron_density_of_states_mass_mₑ": 3.6, "effective_density_of_conduction_states_at_300_K_per_cm3": 1.7e+20, "conduction_bottom_at": "zone-boundary point k = (0, 1, 0)", "distance_to_the_next_conduction_band_eV": 0.07, "hole_mass_mₑ": 0.77, "hole_masses_by_direction_mₑ": {"along b": 0.43, "along a": 0.67, "normal to the ab plane": 13}, "hole_density_of_states_mass_mₑ": 1.4, "effective_density_of_valence_states_at_300_K_per_cm3": 4.3e+19, "valence_top_at": "Γ", "distance_to_the_next_valence_band_eV": 0.0}, "structure": {"cell": {"a": 6.684, "b": 11.444, "c": 7.729, "beta": 107.43}, "sites": [["K", "4g", 0, 0.1726, 0], ["Y", "4h", 0, 0.3334, 0.5], ["Ti", "2c", 0, 0, 0.5], ["S", "4i", 0.2362, 0, 0.3074], ["S", "8j", 0.2212, 0.1529, 0.6948]], "relaxed_in": "r²SCAN+rVV10", "starting_structure": "a calculated one from the Alexandria database"}, "ground_state": {"method": "r²SCAN+rVV10", "program": "dft", "energy_above_hull_meV_per_atom": 48, "magnetic_order": "none"}, "run_times": {"this_property": ["r²SCAN+rVV10 single point with band energies, 6 runs (11 atoms, 32 k-points): from 8 s (bands at 63 k-points) to 33 s (bands at 320 k-points) on 16 vCPUs, summing to 87 s.", "BoltzTraP2, band interpolation and Boltzmann transport (11 atoms, 6 bands, 772 irreducible k-points): 33 s on 4 vCPUs (AMD EPYC).", "Together these used 25 vCPU-minutes."]}}